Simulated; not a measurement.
{"formula": "Ba2P2TeO9", "space_group": "P-1", "property": "doping limits", "method": {"name": "r²SCAN supercells of the charged native defects, at one k-point, corrected for their size, and set against HSE06's band edges", "program": "VASP 6.6.1, with our DFT code for the band edges and the permittivity, and pydefect 0.10.1 for the correction", "known_error": "Where two crystals' limits differed by 0.75 eV or more, the one with the lower value had reached the higher measured carrier density in 26 of 26 p-type pairs, mostly against three oxides, and 36 of 47 n-type ones, and in wide gaps the limits can be too hopeful by 0.7 eV or more."}, "notes": ["A limit is the Fermi level at which the first of these native defects costs nothing, and says nothing of whether a dopant dissolves or is shallow.", "The remaining notes are on the crystal's structure and ground state.", "The gap in r²SCAN is typically 20 to 30% too narrow, by our tests."], "caution": "Some of these results are doubtful; see the notes after them.", "values": {"host_band_gap_eV": 5.16, "p_type_limit_above_valence_band_eV": null, "n_type_limit_below_conduction_band_eV": 1.66, "growth_for_these_limits": "the best for each doping", "are_only_lower_bounds": true}, "structure": {"cell": {"a": 6.955, "b": 7.407, "c": 8.934, "alpha": 76.84, "beta": 80.1, "gamma": 75.66}, "sites": [["Ba", "2i", 0.1027, 0.3834, 0.2434], ["Ba", "2i", 0.3673, 0.8052, 0.4173], ["P", "2i", 0.1381, 0.1213, 0.6463], ["P", "2i", 0.3775, 0.5193, 0.8172], ["Te", "2i", 0.3525, 0.8883, 0.9555], ["O", "2i", 0.0366, 0.7083, 0.3494], ["O", "2i", 0.0687, 0.9352, 0.6745], ["O", "2i", 0.199, 0.5261, 0.94], ["O", "2i", 0.2767, 0.1104, 0.7763], ["O", "2i", 0.2799, 0.149, 0.4942], ["O", "2i", 0.3302, 0.5211, 0.6568], ["O", "2i", 0.3792, 0.0726, 0.0998], ["O", "2i", 0.4476, 0.6544, 0.1439], ["O", "2i", 0.4688, 0.6999, 0.8051]], "relaxed_in": "r²SCAN", "starting_structure": "a calculated one from the Materials Project"}, "ground_state": {"method": "r²SCAN", "program": "our DFT code", "energy_above_hull_meV_per_atom": 0, "magnetic_order": "none"}, "notes_on_the_results": {"notes": ["The limits are from vacancies of Ba, P, Te and O; interstitial Ba, P, Te and O; the antisites O on Ba, O on Te, O on P, Ba on O, Te on O, Te on Ba, Te on P, P on O, P on Te and Ba on Te. Of the sites of O, only three were calculated. Net charges are in brackets, with any spin. With its electrons paired, each is taken at its usual charges, or, if it has none, at growing charges of both signs, up to one that is too great for it, and beyond 4 only as far as its ions' full charges lead. Unpaired electrons are tried where one of those states has a level for them. A listed state needn't be the defect's stable one anywhere in the gap, and at a high charge may include carriers that the host traps beside it. The supercell has 84 atoms, and its images lie 10.3 Å apart. There, at one mean-value k-point, away from Γ, VASP relaxed 202 defect structures with PBEsol, and then, with r²SCAN, each defect's best at each charge that it held. A relaxation stops, often at its first step in the second functional, once it is predicted to gain under 4 meV more in the first or 8 meV in the second, and that gain is counted. One that runs out of steps may have up to 50 meV left. The size correction (after Kumagai and Oba) uses a static permittivity of 8.0 to 15.3 by axis.", "Aligned by the mean electrostatic potential, HSE06's valence-band top lies 0.75 eV below r²SCAN's, and its conduction-band bottom 0.31 eV above r²SCAN's, whose gap is 4.10 eV with the supercell's settings. These values leave out spin–orbit coupling, which narrows the ground state's gap by 0.03 eV. The chemical potentials are bounded by the crystal's competing phases, calculated in our DFT code with r²SCAN at 0 K, and by O₂ at 1000 K and 1 bar, with free energies from CODATA and the NIST-JANAF tables. Any lower form of its own formula is ignored.", "p-type limit: not settled, since a calculation gave no energy for Te on Ba (4+), which might pin first. The structures that did settle put it at 1.13 eV or more, counted from the valence-band top into the gap. With the Fermi level at that value, Te on Ba (2+) costs nothing. This is with chemical potentials, counted from the elements at 0 K, of −6.66 eV for Ba, −6.09 eV for P, −1.10 eV for Te and −1.10 eV for O, in equilibrium with O₂ gas at 1000 K and 1 bar, solid Ba₂P₂O₇ from the Materials Project and solid Ba₃(PO₄)₂ from the Materials Project.", "In that growth, with the Fermi level at the valence-band top, the formation energies, in the order in which the donors would pin it, are −2.25 eV for Te on Ba (2+), −2.16 eV for the O vacancy (2+), −2.29 eV for interstitial Te (4+), −2.10 eV for Ba on O (4+), −1.42 eV for interstitial Te (3+, spin 1/2), −0.89 eV for interstitial Ba (2+), −0.38 eV for Te on P (+), −1.44 eV for Te on O (5+, spin 1/2), −1.51 eV for Te on O (6+), −0.09 eV for Te on O (4+), 0.04 eV for Ba on O (3+, spin 1/2), 0.35 eV for interstitial P (5+), 0.34 eV for Te on O (3+, spin 1/2), 1.14 eV for P on O (5+), 0.32 eV for Te on Ba (+, spin 1/2), 0.48 eV for the O vacancy (+, spin 1/2), 2.39 eV for interstitial P (4+, spin 1/2), 1.56 eV for Ba on O (2+), 0.94 eV for P on Te (+), 4.04 eV for P on O (4+, spin 1/2), 2.06 eV for Te on O (2+), 4.59 eV for P on O (3+), 5.98 eV for O on P (3+), 5.92 eV for O on P (2+, spin 1/2), 6.77 eV for P on O (2+, spin 1/2), 3.97 eV for Te on O (+, spin 1/2), 4.02 eV for Ba on O (+, spin 1/2), 5.26 eV for O on Ba (+, spin 1/2), 5.63 eV for O on P (+) and 7.98 eV for P on O (+). Where a defect costs more at a greater charge, by these energies it never takes that charge with the Fermi level in the gap. For a lower form of Te on O (6+) and a lower form of P on O (4+, spin 1/2) there is only a rough estimate from PBEsol, by which each would pin the Fermi level later. Te on Ba (2+) has 7 O at 2.00 to 2.93 Å, where Ba had 9 O at 2.67 to 3.07 Å (of which 2 O are now 3.44 to 3.69 Å away), and lies 0.4 Å off the site, and one O atom has moved 0.9 Å towards the defect's site.", "n-type limit: 1.66 eV, counted from the conduction-band bottom into the gap. With the Fermi level there, the Ba vacancy (2−) and interstitial O (2−) cost nothing. This is in the growth that favours n-type doping most, with chemical potentials, counted from the elements at 0 K, of −6.39 eV for Ba, −4.43 eV for P, 0.00 eV for Te and −1.65 eV for O, in equilibrium with elemental Te and solid Ba₂P₂O₇ from the Materials Project.", "In that growth, with the Fermi level at the conduction-band bottom, the formation energies, in the order in which the acceptors would pin it, are −3.32 eV for the Ba vacancy (2−), −3.32 eV for interstitial O (2−), −3.17 eV for Ba on Te (2−), −5.73 eV for the Te vacancy (4−), −4.82 eV for the P vacancy (5−), −2.88 eV for the Te vacancy (3−, spin 1/2), −3.55 eV for the P vacancy (4−, spin 1/2), −2.03 eV for O on Te (4−), −2.78 eV for O on Te (6−), −1.63 eV for O on Ba (4−), −0.38 eV for interstitial O (−, spin 1/2), −0.78 eV for O on Te (3−, spin 1/2), −0.19 eV for Te on P (−), −0.46 eV for Te on O (3−, spin 1/2), 0.41 eV for O on Ba (2−), 0.63 eV for O on P (3−), 0.26 eV for Ba on Te (−, spin 1/2), 0.55 eV for Te on O (2−), 1.68 eV for O on P (5−), 2.59 eV for O on P (4−, spin 1/2), 3.33 eV for P on O (3−), 2.48 eV for O on Te (2−), 1.28 eV for the Ba vacancy (−, spin 1/2), 2.61 eV for O on P (2−, spin 1/2), 3.97 eV for P on O (2−, spin 1/2), 3.06 eV for Te on O (−, spin 1/2), 5.72 eV for O on Te (−, spin 1/2), 5.97 eV for O on P (−, spin 1) and 6.41 eV for P on O (−). Where a defect costs more at a greater charge, by these energies it never takes that charge with the Fermi level in the gap. For a lower form of O on Ba (4−), a lower form of O on P (5−), O on P (7−), Ba on O (2−), Ba on O (4−) and Te on O (4−) there is only a rough estimate from PBEsol, by which each would pin the Fermi level later. Around the Ba vacancy (2−), its 9 nearest O (at first 2.67 to 3.07 Å away) move by up to 0.3 Å outwards.", "HSE06 often falls short in a gap this wide. DD-RSH-CAM, a hybrid whose exact exchange follows the crystal's screening in r²SCAN, puts the band edges 7.1 eV apart, by our DFT code and without spin–orbit coupling. In oxides that is often 0.5 eV or more too wide. With its edges in place of HSE06's, the same defects would give an n-type limit of 2.32 eV. In our tests on four oxides and nitrides, published n-type limits lay within about 0.2 eV of DD-RSH-CAM's, and three p-type ones between the two hybrids'.", "Interstitial Te (6+), interstitial Te (5+), O on Ba (2+), O on Te (2+), O on Te (+), Ba on O (5+), P on O (7+), P on O (6+) and P on Te (2+) are left out, since each doesn't hold that charge here, and takes electrons from the valence band or from distant atoms. O on Ba (3−) and O on Te (5−) are left out, since each doesn't hold that charge here, and gives electrons to the conduction band or to distant atoms. O on Ba (−) is left out, since it gave no energy, so a limit may in truth lie deeper in the gap. Whether a defect holds a charge was tested only in PBEsol or r²SCAN, so a state that is left out might be held with the Fermi level between r²SCAN's band edge and HSE06's. One of the runs for each of O on Ba (2+), O on Te (2+), P on O (7+), O on Ba (2−), O on Ba (4−), O on Te (6−), O on P (−, spin 1), O on P (3−) and O on P (7−) gave no usable energy, so a cheaper form may have been missed. A hole or an electron in a wide orbital that is made of a band's own states is taken to move with that band's edge from r²SCAN to HSE06. The formation energies above include that change, which is 0.75 eV for the Ba vacancy (−, spin 1/2)."]}, "run_times": {"this_property": ["Our DFT code, r²SCAN single point (28 atoms, 24 k-points): 24 s on 4 vCPUs (AMD EPYC).", "Our DFT code, HSE06 single point with band energies (28 atoms, 18 k-points, bands at 3 k-points): 4.6 min on 16 vCPUs (AMD EPYC).", "Our DFT code, r²SCAN single point with band energies (28 atoms, 48 k-points, bands at 4 k-points): 13 s on 16 vCPUs (AMD EPYC).", "Our DFT code, r²SCAN DFPT Γ-point phonons, permittivity and Born charges with their ground state (28 atoms, 24 k-points, further k-points of its own for the field's response): 83 s on 16 vCPUs (AMD EPYC).", "pydefect, finite-size charge corrections, 248 runs: 2 to 4 s each on 4 vCPUs, summing to 10 min.", "Our DFT code, r²SCAN DFPT permittivity and Born charges with their ground state (28 atoms, 24 k-points, further k-points of its own for the field's response): 32 s on 16 vCPUs (AMD EPYC).", "Our DFT code, RPA@r²SCAN dielectric matrix at one q-point with its ground state (28 atoms, 2 k-points, 1,798 empty bands, 150 eV screening cutoff): 49 s on 16 vCPUs (AMD EPYC).", "Our DFT code, DD-RSH-CAM single point (28 atoms, 18 k-points): 3.1 min on 16 vCPUs (AMD EPYC).", "Our DFT code, DD-RSH-CAM's screened stand-in single point with band energies (28 atoms, 18 k-points, bands at 3 k-points): 3.0 min on 16 vCPUs (AMD EPYC).", "Its runs, timed or not, include those on the perfect crystal, and any on an element, but not those behind its hull of competing phases."]}}